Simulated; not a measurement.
{"formula": "Sr2Pd3GaAl4", "space_group": "P-4m2", "property": "optical response and colour of a metal", "method": {"name": "r²SCAN", "program": "dft", "known_error": "In our tests on 21 metals, its reflectance near 633 nm missed the measured one by 4 percentage points in the median, but by 19 to 28 in copper, TiN and AuAl₂, and in an earlier test by 38 in VN."}, "notes": ["The spectrum is that of independent particles, without local fields or spin–orbit coupling. The free electrons' damping isn't calculated, but taken as 0.1 eV. The transitions between bands are smeared by 0.1 eV, and their lifetimes, which would smooth peaks and dips, are left out.", "A reflectance is a flat surface's at normal incidence, and the colour is that of its mirror reflection in daylight. They and ε are means over polarisations. The film is free-standing and has that mean ε, and the sunlight is AM1.5G. The sphere is far smaller than the wavelength, and a value for a range is a mean over photon energy. The dip is the lowest clear local minimum from 390 to 750 nm, and its place is only rough.", "The lowest plasmon is taken as the first energy at which ε₁ rises through zero with an ε₂ under 2, or under 5 if that zero is sharp. The strongest peak of energy loss can lie far higher. Over 8 eV ε₁ often grazes zero, so the plasmon can be many eV wide, and another zero could have counted. Its energy hasn't been tested against measurement."], "structure": {"cell": {"a": 4.397, "c": 10.492}, "sites": [["Sr", "2g", 0, 0.5, 0.2456], ["Pd", "1a", 0, 0, 0], ["Pd", "2g", 0, 0.5, 0.624], ["Ga", "1b", 0.5, 0.5, 0], ["Al", "1c", 0.5, 0.5, 0.5], ["Al", "1d", 0, 0, 0.5], ["Al", "2g", 0, 0.5, 0.8693]], "relaxed_in": "r²SCAN", "starting_structure": "a calculated one from the Alexandria database"}, "values": {"unscreened_plasma_energy_of_free_electrons_eV": 4.73, "least_unscreened_plasma_energy_over_polarisations_eV": 3.29, "polarisation_of_plasmon_and_onset": "across c", "lowest_plasmon_eV": 12.45, "interband_onset_eV": null, "reflectance_percent": {"450 nm": 62, "550 nm": 73, "633 nm": 70, "650 nm": 69}, "permittivity_at_633_nm": {"ε1": -14, "ε2": 18}, "dip_in_reflectance": {"wavelength_nm": 700, "reflectance_percent": 68}, "interband_ε2": {"0.5 eV": 80, "0.75 eV": 46, "1 eV": 35, "1.25 eV": 30, "1.5 eV": 21, "2 eV": 17, "3 eV": 4.8, "5 eV": 5.0}, "plasmonic_quality_−ε1/ε2_at_633_nm": 0.77, "colour_CIELAB": {"L*": 88, "a*": -4, "b*": 8, "C*": 9}, "sunlight_absorbed_by_an_opaque_piece_percent": 30, "daylight_through_a_10_nm_film_percent": 31, "width_of_hyperbolic_range_eV": 0.0, "absorption_of_a_small_sphere_in_water_um2_per_um3": {"400 to 700 nm": 29, "700 to 1350 nm": 4.5}, "mean_interband_ε2_from_800_to_2500_nm": 38}, "ground_state": {"method": "r²SCAN", "program": "dft", "energy_above_hull_meV_per_atom": 68, "magnetic_order": "none"}, "notes_on_the_results": {"notes": ["The free electrons' plasma energy is 4.73 eV (5.3 across c and 3.3 along c). The plasmon is given for light polarised across c, where the crystal conducts best. That polarisation's ε₁ first rises through zero at 6.68 eV, but with an ε₂ of 3.2 that is too damped to count as a plasmon. With such a loss a zero counts only if its width is under a fifth of its energy, and this one's width is 2.64 eV. The lowest zero that is sharp, or has little loss, is the plasmon at 12.45 eV.", "Up to 8 eV, the mean ε₂ of the transitions between bands has a local peak of 6.1 at 4.0 eV. For light polarised across c, the ε₂ of the transitions between bands is already over 1 at 0.3 eV, the lowest energy that is looked at, so no onset is given. A clear window, in which it stays under 1 just above the plasmon, is looked for only where the plasmon lies under 5 eV.", "At 633 nm, depending on the polarisation, it reflects 68% across c and 74% along c, a contrast of 6 points.", "The absorption of a small sphere of it in water has no strong, clear peak between 0.5 and 5 eV, but rises to 90 μm² per μm³ by 5 eV. The sphere's plasmon needs ε₁ near −3.5 and a small ε₂.", "From 3.19 eV to 4.38 eV, ε₁ is negative for one polarisation and positive for another, and that is the widest of several such stretches. But to count as hyperbolic it has to be larger in size than ε₂ in both, and no such range is 0.05 eV wide. Within that stretch it comes nearest at 3.36 eV, where ε is −2.6 + 5.4i across c and 0.91 + 5.6i along c."]}, "run_times": {"this_property": ["r²SCAN single point with independent-particle optics (10 atoms, 294 k-points, 147-point k-mesh for the optics, 138 bands, k·p interpolation between the k-points): 1.7 min on 4 vCPUs (AMD EPYC)."]}}